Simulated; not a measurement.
{"formula": "Pd6Ge2Sb", "space_group": "P-62m", "property": "Mössbauer parameters", "of": {"nucleus": "121Sb"}, "method": {"name": "r²SCAN", "program": "dft", "known_error": "In our tests its isomer shifts missed 16 measured ones by 0.5 mm/s on average, and its quadrupole couplings missed 83 measured ones of various elements, three of them Sb's, by 10% in the median."}, "notes": ["The parameters are for atoms at rest. Velocities are for the γ ray of 37.13 keV. The coupling is eQVzz, for the ground level's tabulated quadrupole moment Q of −543 mb (Stone, IAEA, INDC(NDS)-0833, 2021).", "The isomer shift is against InSb, from the density at the nucleus by a straight line that is fitted to the measured shifts of 16 sites. In our tests that line put InSb itself at +0.47 mm/s, and not at zero. How well it ranks similar crystals hasn't been tested.", "Spin–orbit coupling is left out, which can move the gradients at and beside Sb. In our tests it moved some heavy elements' by next to nothing, and Bi's in Bi₂Se₃ by over half."], "values": {"sites": {"Sb": {"isomer_shift_mm_per_s": 1.71, "quadrupole_coupling_mm_per_s": -5.1, "Vzz_1e21_V_per_m2": 11.6, "asymmetry": 0, "Vzz_axis": "along c"}}}, "structure": {"cell": {"a": 7.057, "c": 3.314}, "sites": [["Pd", "3f", 0.2996, 0, 0], ["Pd", "3g", 0.6202, 0, 0.5], ["Ge", "2c", "1/3", "2/3", 0], ["Sb", "1b", 0, 0, 0.5]], "relaxed_in": "r²SCAN", "starting_structure": "a calculated one from the Alexandria database"}, "ground_state": {"method": "r²SCAN", "program": "dft", "energy_above_hull_meV_per_atom": 36, "magnetic_order": "none"}, "notes_on_the_results": {"notes": ["By Löwdin's projections, Sb's valence shell holds 1.54 s and 3.37 p electrons, of which the p orbital along the axis of Vzz holds 1.03 electrons, and the two across it 1.17 each on average. These counts move charge from anions to cations, so they compare only between sites with like neighbours, and to about 0.03 electron. In our tests an imbalance of under 0.2 electron followed the gradient poorly. In a few test crystals an s electron was worth about −19 mm/s of shift, and a p electron +1."]}, "run_times": {"this_property": ["r²SCAN single point with electric field gradients (9 atoms, 3,600 k-points): 21 s on 16 vCPUs (AMD EPYC).", "r²SCAN single point with electric field gradients (9 atoms, 1,539 k-points): 44 s on 4 vCPUs (AMD EPYC).", "r²SCAN single point (9 atoms, 735 k-points): 33 s on 4 vCPUs (AMD EPYC).", "Together these used 11 vCPU-minutes."]}}